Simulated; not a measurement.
{"formula": "ScPdPtIn", "space_group": "F-43m", "property": "plasma frequency and Fermi velocity", "method": {"name": "r²SCAN", "program": "The DFT code and BoltzTraP2 26.3.1", "known_error": "In our tests on 28 metals, its plasma frequencies missed the measured ones by 13% in the median and were mostly too high, most of all in the magnets Fe and FeSn, at 1.7 and 2.6 times the measured."}, "notes": ["BoltzTraP2 interpolated the bands from 104 irreducible k-points. The sums over the Fermi surface are at 300 K, without spin–orbit coupling. The plasma frequency is Drude's, unscreened. All electrons are taken to have one mean free path λ, which isn't calculated. Correlations that make electrons heavier are left out."], "values": {"plasma_frequency_eV": 6.01, "rms_fermi_velocity_1e5_m_per_s": 7.31, "resistivity_times_mean_free_path_1e-16_ohm_m2": 10.1}, "structure": {"cell": {"a": 6.535}, "sites": [["Sc", "4a", 0, 0, 0], ["Pd", "4c", 0.25, 0.25, 0.25], ["Pt", "4d", 0.75, 0.75, 0.75], ["In", "4b", 0.5, 0.5, 0.5]], "relaxed_in": "r²SCAN", "starting_structure": "a calculated one from the Open Quantum Materials Database"}, "ground_state": {"method": "r²SCAN", "program": "dft", "energy_above_hull_meV_per_atom": 0, "magnetic_order": "none"}, "notes_on_the_results": {"notes": ["On their own k-mesh, these sums have 0.45 states per eV and atom at the Fermi level."]}, "run_times": {"this_property": ["r²SCAN single point with band energies, 3 runs (4 atoms, 9×9×9 k-mesh): from 9 s (bands at 45 k-points) to 22 s (bands at 320 k-points) on 4 vCPUs (AMD EPYC), summing to 42 s.", "BoltzTraP2, band interpolation and Boltzmann transport, 2 runs (4 atoms, 4 bands): 8 s (45 irreducible k-points) and 8 s (104 irreducible k-points) on 4 vCPUs (Intel Xeon).", "Together these used 3.9 vCPU-minutes."]}}